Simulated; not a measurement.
{"material": "amorphous SiO₂/largely crystalline HfO₂ with an oxide layer of 50% Ag and 50% Tl", "family": "dipole layers between amorphous silica and largely crystalline hafnia", "design": {"dopant": "Ag", "codopant": "Tl", "share": 50}, "added_cations_1e14_per_cm2": {"Ag": 3.63, "Tl": 3.63}, "method": "Learned potentials made this structure. NEP89 quenched the two films, and PET-MAD relaxed them, and then, with every mass set to 25 u, melted the middle of the stack at 5000 K, held it at 3200 K for 4.5 ps, cooled it to 1400 K in 9 ps and then to 100 K, and relaxed it. r²SCAN at 500 eV (PAW, Γ point, dipole correction) then relaxed it for up to 12 steps, towards 0.12 eV/Å. Atoms tagged 0 stayed where the potentials put them, and those tagged 2 moved as one body. The undoped stacks' and crystalline oxides' values were calculated beforehand in the DFT code, with the same PAW files. A threshold shift is the vacuum step of a blank, which is the same stack with a layer of HfO₂, less this stack's.", "check_against_measurements": "This method missed its check: for six elements, differences between mean shifts were 0.32 V off, where 0.25 was allowed and predicting no change gives 0.44. That supports a large change's direction, and not its size. The other quantities are unchecked. No measured shift was compared for Ag. No measured shift was compared for Tl.", "limits": "There is no silicon channel, gate metal or fixed charge, and the layer was put at the interface by hand. The potentials have no explicit long-range electrostatics. PET-MAD's energies favour large dipoles more than r²SCAN's do, so it probably exaggerates differences between layers. The slab's free faces can set its gap. The melt's height is fixed by an assumed volume for each oxide, which the added thickness mostly repeats.", "note": "This is one small glass. Its step scatters from glass to glass by 0.6 to 1.2 V, depending on the layer, so only the mean of many is a prediction. A state's shares are as the DFT code divides it among the atoms, and another division would give other shares.", "zero_of_the_shifts": "The blank only adds HfO₂ to HfO₂, which should shift nothing, yet its vacuum step lies 0.26 ± 0.05 V from that of the stack with no layer, for an unknown cause. So the zero of these shifts is unsure by about that much, and those from the blank were mostly more negative than the measured ones.", "threshold_shift_of_all_cells_V": {"mean": -0.949, "standard_error": 0.081, "cells": 123, "mean_from_the_stack_with_no_layer": -0.672}, "r2SCAN": {"vacuum_step_hafnia_less_silica_eV": 0.218, "slab_gap_eV": 2.916, "highest_filled_state_shares": {"Si": 0.01, "O": 0.52, "Hf": 0.02, "Ag": 0.41, "Tl": 0.04}, "lowest_empty_state_shares": {"Si": 0.05, "O": 0.44, "Hf": 0.03, "Ag": 0.38, "Tl": 0.1}, "threshold_shift_V": -1.611, "largest_force_left_eV_per_angstrom": 0.091, "dopants": {"Ag": {"effective_coordination_number": 2.45, "oxygen_bond_angstrom": 2.192, "share_of_its_oxygens_on_Si": 0.38, "share_of_its_oxygens_on_Hf": 0.62}, "Tl": {"effective_coordination_number": 3.95, "oxygen_bond_angstrom": 2.646, "share_of_its_oxygens_on_Si": 0.59, "share_of_its_oxygens_on_Hf": 0.41}}, "Si_O_Si_bridges": 46, "oxygens_on_one_Si": 4, "O_O_bonds": 0}, "structure_from_the_learned_potentials": {"cell_angstrom": [10.5, 10.5, 29.0], "elements": "Si O O O O O O O O O Si Si O Si O O O O O Si O O Si Si Si O O Si O O O O O Si Si Si Si O O O Si O Si O O Si O Si O O O O O O O Si Si O O Si O Si Si O O Si O O O O O Si Hf Hf O Hf Hf O O O Hf O Hf O O O O O O O O O O O Hf Hf O O O O O O O O O O O Hf O O O Hf O Hf Hf O Hf O O Hf O Hf Hf O O Hf O O Hf O O Hf Hf O Hf O O O Hf O Hf O O Hf Ag Ag O O Ag Ag Tl Tl Tl O O Tl", "tags": "010010000000111110100001100110100011110101010110101010110010011000011110111212122212222222211122112221121221121212111212122211122111212111121221111111111111", "positions_angstrom": [[1.001, 0.464, 6.394], [0.77, 9.057, 10.085], [0.733, 9.462, 5.768], [10.414, 1.648, 6.053], [2.675, 8.751, 11.872], [9.079, 9.995, 8.732], [3.467, 5.588, 7.607], [7.79, 6.24, 5.406], [2.524, 7.428, 5.781], [0.857, 7.606, 7.719], [3.625, 1.691, 6.858], [9.263, 5.832, 5.989], [8.97, 1.142, 13.012], [4.066, 9.551, 11.78], [5.201, 2.06, 10.211], [7.994, 4.877, 9.715], [6.652, 4.171, 11.757], [1.061, 4.887, 7.956], [0.264, 9.773, 12.554], [0.24, 6.236, 8.349], [2.949, 3.075, 7.345], [9.174, 3.035, 8.086], [0.988, 7.881, 6.117], [7.82, 5.247, 11.288], [3.015, 4.546, 11.451], [4.939, 6.402, 5.458], [7.831, 2.153, 6.028], [10.336, 0.832, 12.216], [0.108, 6.233, 9.933], [4.55, 7.909, 7.538], [1.017, 1.828, 12.592], [6.599, 3.22, 8.086], [0.977, 0.293, 8.0], [2.572, 4.368, 8.219], [6.379, 2.597, 11.253], [0.051, 10.304, 9.309], [0.236, 5.819, 11.488], [7.391, 9.037, 10.591], [10.41, 6.859, 5.396], [5.308, 8.561, 12.182], [3.802, 6.824, 6.573], [7.728, 2.381, 10.354], [9.294, 2.764, 6.462], [7.239, 6.685, 11.767], [5.089, 1.95, 6.19], [6.357, 7.889, 11.13], [2.958, 4.258, 9.804], [7.906, 3.385, 9.063], [1.396, 4.732, 11.794], [3.947, 0.714, 8.091], [3.88, 0.405, 12.642], [9.305, 6.053, 7.613], [10.231, 0.866, 10.524], [6.349, 5.993, 7.568], [3.863, 5.761, 11.976], [4.29, 1.934, 13.062], [7.565, 9.588, 9.062], [6.233, 4.165, 5.631], [0.57, 7.241, 12.183], [6.339, 5.727, 5.962], [6.504, 0.295, 8.836], [5.017, 0.677, 9.324], [1.066, 8.702, 11.666], [2.498, 0.951, 5.946], [7.126, 8.416, 8.043], [6.422, 2.822, 6.499], [9.533, 4.225, 5.737], [9.306, 5.177, 11.962], [5.61, 7.23, 9.852], [3.546, 3.114, 12.132], [4.406, 10.011, 10.26], [5.906, 7.376, 8.273], [7.023, 0.353, 17.77], [8.969, 3.022, 19.493], [1.505, 9.706, 17.823], [8.831, 7.087, 23.175], [5.283, 2.85, 19.225], [1.828, 8.341, 21.59], [5.685, 9.236, 17.536], [1.831, 0.366, 21.785], [3.58, 9.753, 22.074], [5.33, 8.341, 21.592], [8.56, 1.492, 14.952], [0.083, 5.937, 23.598], [3.58, 3.13, 23.545], [8.83, 5.614, 21.789], [0.08, 8.377, 23.547], [5.329, 3.09, 21.589], [7.076, 3.129, 23.545], [7.08, 8.379, 23.55], [3.582, 0.69, 23.599], [0.008, 9.633, 19.887], [3.917, 2.173, 14.574], [9.08, 4.179, 17.818], [3.581, 4.502, 22.074], [0.08, 9.752, 22.077], [0.152, 7.121, 19.882], [3.905, 7.427, 19.052], [0.081, 3.128, 23.543], [7.079, 0.69, 23.604], [1.831, 3.092, 21.589], [7.872, 3.28, 15.298], [0.076, 4.352, 19.977], [3.581, 5.939, 23.601], [3.455, 2.144, 18.579], [8.83, 8.341, 21.592], [5.332, 0.366, 21.785], [1.824, 8.414, 19.335], [3.365, 9.738, 19.997], [5.329, 5.616, 21.786], [3.632, 4.379, 19.925], [7.08, 9.752, 22.079], [8.539, 1.231, 18.823], [1.832, 7.086, 23.172], [7.236, 4.232, 16.95], [3.765, 6.098, 16.121], [8.959, 8.306, 19.439], [8.829, 0.365, 21.79], [6.487, 2.386, 17.53], [5.331, 1.837, 23.172], [1.779, 4.441, 17.935], [8.83, 1.837, 23.174], [5.33, 7.087, 23.175], [7.079, 5.94, 23.599], [7.145, 9.191, 19.928], [5.144, 9.062, 19.444], [5.615, 0.744, 19.202], [0.081, 0.689, 23.599], [1.832, 1.838, 23.172], [6.962, 5.803, 15.77], [8.888, 6.818, 18.065], [1.995, 3.112, 19.417], [7.079, 4.503, 22.074], [0.41, 1.942, 19.065], [0.081, 4.502, 22.073], [5.914, 1.974, 12.674], [7.125, 3.835, 19.844], [10.099, 1.153, 16.137], [0.072, 5.738, 18.444], [1.833, 5.616, 21.782], [10.373, 0.338, 17.973], [3.576, 8.38, 23.544], [8.83, 3.091, 21.59], [3.465, 5.726, 18.027], [4.316, 3.885, 15.763], [6.292, 4.907, 13.93], [8.802, 9.496, 17.757], [1.666, 6.911, 17.924], [5.794, 7.45, 16.428], [3.737, 6.084, 14.041], [2.204, 1.703, 10.41], [1.33, 3.197, 14.518], [3.531, 0.363, 16.644], [5.271, 4.552, 17.873], [7.255, 0.341, 15.752], [8.66, 7.842, 15.699]]}, "structure_after_r2SCAN": {"cell_angstrom": [10.5, 10.5, 29.0], "elements": "Si O O O O O O O O O Si Si O Si O O O O O Si O O Si Si Si O O Si O O O O O Si Si Si Si O O O Si O Si O O Si O Si O O O O O O O Si Si O O Si O Si Si O O Si O O O O O Si Hf Hf O Hf Hf O O O Hf O Hf O O O O O O O O O O O Hf Hf O O O O O O O O O O O Hf O O O Hf O Hf Hf O Hf O O Hf O Hf Hf O O Hf O O Hf O O Hf Hf O Hf O O O Hf O Hf O O Hf Ag Ag O O Ag Ag Tl Tl Tl O O Tl", "tags": "010010000000111110100001100110100011110101010110101010110010011000011110111212122212222222211122112221121221121212111212122211122111212111121221111111111111", "positions_angstrom": [[1.001, 0.464, 6.394], [0.772, 9.09, 10.091], [0.733, 9.462, 5.768], [10.414, 1.648, 6.053], [2.639, 8.841, 11.931], [9.079, 9.995, 8.732], [3.467, 5.588, 7.607], [7.79, 6.24, 5.406], [2.524, 7.428, 5.781], [0.857, 7.606, 7.719], [3.625, 1.691, 6.858], [9.263, 5.832, 5.989], [8.742, 1.188, 12.79], [4.059, 9.603, 11.808], [5.205, 2.062, 10.205], [8.013, 4.877, 9.707], [6.65, 4.165, 11.707], [1.061, 4.887, 7.956], [0.164, 9.836, 12.52], [0.24, 6.236, 8.349], [2.949, 3.075, 7.345], [9.174, 3.035, 8.086], [0.988, 7.881, 6.117], [7.823, 5.246, 11.283], [3.029, 4.569, 11.42], [4.939, 6.402, 5.458], [7.831, 2.153, 6.028], [10.194, 0.89, 12.176], [0.108, 6.257, 9.93], [4.55, 7.909, 7.538], [0.845, 1.899, 12.611], [6.599, 3.22, 8.086], [0.977, 0.293, 8.0], [2.572, 4.368, 8.219], [6.397, 2.592, 11.232], [0.048, 10.325, 9.305], [0.242, 5.85, 11.488], [7.382, 9.04, 10.59], [10.41, 6.859, 5.396], [5.288, 8.577, 12.182], [3.802, 6.824, 6.573], [7.738, 2.366, 10.329], [9.294, 2.764, 6.462], [7.229, 6.686, 11.742], [5.089, 1.95, 6.19], [6.34, 7.899, 11.131], [2.942, 4.215, 9.789], [7.906, 3.385, 9.063], [1.421, 4.782, 11.784], [3.947, 0.714, 8.091], [3.892, 0.47, 12.656], [9.305, 6.053, 7.613], [10.212, 0.916, 10.473], [6.349, 5.993, 7.568], [3.896, 5.819, 11.819], [4.328, 1.997, 13.086], [7.565, 9.588, 9.062], [6.233, 4.165, 5.631], [0.567, 7.284, 12.173], [6.339, 5.727, 5.962], [6.504, 0.295, 8.836], [5.014, 0.68, 9.328], [1.026, 8.77, 11.685], [2.498, 0.951, 5.946], [7.126, 8.416, 8.043], [6.422, 2.822, 6.499], [9.533, 4.225, 5.737], [9.313, 5.197, 11.954], [5.602, 7.245, 9.845], [3.6, 3.16, 12.108], [4.4, 10.024, 10.276], [5.906, 7.376, 8.273], [6.314, 0.534, 17.427], [8.243, 3.181, 19.156], [0.765, 9.853, 17.471], [8.1, 7.246, 22.827], [4.574, 3.02, 18.876], [1.096, 8.5, 21.243], [4.874, 9.477, 17.162], [1.099, 0.525, 21.438], [2.848, 9.912, 21.726], [4.598, 8.5, 21.245], [7.879, 1.664, 14.587], [-0.648, 6.096, 23.251], [2.848, 3.289, 23.198], [8.099, 5.773, 21.441], [-0.651, 8.536, 23.2], [4.597, 3.249, 21.241], [6.345, 3.288, 23.197], [6.348, 8.538, 23.202], [2.85, 0.849, 23.251], [-0.727, 9.798, 19.534], [4.011, 2.301, 14.582], [8.363, 4.35, 17.496], [2.849, 4.661, 21.726], [-0.651, 9.91, 21.729], [-0.584, 7.284, 19.552], [3.214, 7.602, 18.713], [-0.651, 3.287, 23.196], [6.348, 0.848, 23.256], [1.099, 3.25, 21.242], [7.249, 3.465, 14.97], [-0.65, 4.508, 19.635], [2.849, 6.098, 23.254], [2.732, 2.322, 18.227], [8.098, 8.5, 21.245], [4.601, 0.524, 21.437], [1.094, 8.583, 18.998], [2.626, 9.914, 19.642], [4.598, 5.775, 21.438], [2.899, 4.555, 19.576], [6.348, 9.911, 21.731], [7.83, 1.378, 18.502], [1.1, 7.245, 22.825], [6.535, 4.404, 16.614], [3.03, 6.264, 15.843], [8.226, 8.468, 19.094], [8.098, 0.524, 21.442], [5.812, 2.555, 17.201], [4.599, 1.996, 22.825], [1.054, 4.602, 17.595], [8.098, 1.996, 22.826], [4.598, 7.246, 22.827], [6.347, 6.099, 23.251], [6.415, 9.363, 19.547], [4.409, 9.253, 19.103], [4.898, 0.932, 18.861], [-0.651, 0.848, 23.252], [1.1, 1.997, 22.825], [6.298, 6.022, 15.484], [8.17, 6.99, 17.72], [1.267, 3.274, 19.077], [6.347, 4.662, 21.726], [-0.307, 2.11, 18.705], [-0.65, 4.661, 21.726], [5.965, 1.954, 12.661], [6.407, 4.01, 19.509], [9.403, 1.364, 15.806], [-0.647, 5.905, 18.12], [1.101, 5.775, 21.435], [9.647, 0.497, 17.65], [2.845, 8.539, 23.197], [8.098, 3.25, 21.243], [2.766, 5.881, 17.753], [3.542, 4.208, 15.301], [5.619, 5.196, 13.607], [8.084, 9.66, 17.402], [0.964, 7.069, 17.623], [5.197, 7.668, 16.167], [3.253, 6.541, 13.779], [2.179, 1.688, 10.539], [0.746, 3.136, 14.715], [2.786, 0.524, 16.334], [4.574, 4.721, 17.539], [6.62, 0.494, 15.407], [8.036, 8.05, 15.374]]}, "run_times": ["melt and quench of 2 cells with the learned potential PET-MAD, 64 runs (156 atoms): 1,989 to 6,281 s each on 4 vCPUs (AMD EPYC, Intel Xeon).", "r²SCAN relaxation, 124 runs (156 atoms): 122 to 889 s each on 16 vCPUs (AMD EPYC, Intel Xeon).", "HSE06 single point, 4 runs (156 atoms): 450 to 810 s each on 16 vCPUs (AMD EPYC, Intel Xeon)."]}